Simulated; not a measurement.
{"formula": "Bi2S3", "space_group": "Pnma", "property": "self-trapping of a carrier as a small polaron", "of": {"carrier": "electron"}, "method": {"name": "r²SCAN+rVV10 supercell at one k-point, searched from several distortions in PBEsol, with the carrier's self-interaction avoided by taking its energy from an orbital of the distorted, neutral cell and its forces from a run with a twentieth of it", "program": "VASP 6.6.1, with our DFT code for the permittivities", "known_error": "In 34 cases in oxides and halides, of which only three were free holes, it agreed with measurement on whether a carrier traps itself."}, "notes": ["A starting distortion around a single atom was calculated for Bi, and for no other element.", "Only a few of the crystal's bonds and sites were distorted, so a trap elsewhere isn't ruled out.", "The values leave out spin–orbit coupling.", "The remaining notes are on the crystal's structure and ground state.", "Without spin–orbit coupling, the gap in r²SCAN+rVV10 of a compound of Pb, Bi or Po can be far wider than the real one, as it is in PbTe and Bi₂Te₃.", "With spin–orbit coupling a gap in r²SCAN+rVV10 is usually too narrow, so it needn't be nearer the real one than the gap without."], "caution": "The crystal's structure or ground state is in some doubt; see the notes after the results.", "structure": {"cell": {"a": 11.361, "b": 3.987, "c": 11.076}, "sites": [["Bi", "4c", 0.0133, 0.25, 0.1743], ["Bi", "4c", 0.3393, 0.25, 0.9672], ["S", "4c", 0.0491, 0.25, 0.6286], ["S", "4c", 0.2141, 0.25, 0.3067], ["S", "4c", 0.3784, 0.25, 0.5572]], "relaxed_in": "r²SCAN+rVV10", "starting_structure": "a measured one from the Crystallography Open Database"}, "values": {"trapping_energy_eV": 0.0}, "ground_state": {"method": "r²SCAN+rVV10", "program": "our DFT code", "energy_above_hull_meV_per_atom": 0, "magnetic_order": "none"}, "notes_on_the_results": {"notes": ["The supercell has 60 atoms, and its images lie 11.1 Å apart. In that cell, at one mean-value k-point, away from Γ, VASP relaxed four starting distortions with PBEsol, in which none bound the electron, and then the likeliest of them with r²SCAN+rVV10. In r²SCAN+rVV10, at that k-point, the undistorted cell's lowest empty orbital is 72% on Bi and 28% on S, counting only what lies within spheres about the atoms, which would miss much of it if it is s-like.", "No self-trapped electron was found. From the likeliest starting structure it spread too far to count as localised in both functionals, even when the forces that it exerts on the atoms were artificially increased. So the trapping energy is given as 0. A large polaron, wider than the cell, isn't ruled out.", "The remaining notes are on the crystal's structure and ground state.", "Only estimates put some other structures of this formula higher, so one may still be lower. They rest partly on a stored DFT result in ABINIT's r²SCAN, shifted by a fit to the scale of our DFT code's r²SCAN+rVV10, and partly on a structure that a learned potential relaxed, and DFT didn't."]}, "run_times": {"this_property": ["Our DFT code, r²SCAN single point, 2 runs (20 atoms): 8 s (20 k-points) and 15 s (90 k-points) on 4 vCPUs (AMD EPYC).", "Our DFT code, r²SCAN single point with band energies, 3 runs (20 atoms, 20 k-points): from 5 s (bands at 22 k-points) to 7 s (bands at 44 k-points) on 16 vCPUs (AMD EPYC), summing to 19 s.", "Our DFT code, r²SCAN single point with band energies, 2 runs (20 atoms, 20 k-points, bands at 10 k-points): 9 s each on 4 vCPUs (AMD EPYC).", "Our DFT code, r²SCAN DFPT Γ-point phonons, permittivity and Born charges with their ground state (20 atoms, 32 k-points, 108-point k-mesh for the density and further k-points of its own for the field's response): 1.8 min on 16 vCPUs (AMD EPYC)."]}}